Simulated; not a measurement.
{"series": "IrCl(CO)3* + B* → Ir(CO)3* + BCl* on Ir(111)", "what_changes": "the layer that covers the face", "about": "These values are gathered from the members' own records, and the series may have further members that aren't given here. A pair of members is compared in the methods that have both. The methods disagree on it if two put it in opposite orders, each by more than any stated margin, and it's otherwise too close to tell if one is within that margin. Signs are counted likewise. A percentage is null where the mean size is within the margin. Agreement between methods doesn't show that they're right.", "quantities": [{"quantity": "the top above the reactants, in eV", "methods_and_checks": ["Plane-wave PAW DFT. rev-vdW-DF2 made the structures and vibrations, from starts that learned potentials proposed, and r²SCAN+rVV10, optB88-vdW and RPBE are single points on those structures. optB88-vdW is close kin to rev-vdW-DF2, so their agreement shows little. RPBE has no dispersion, so it binds large fragments too weakly, to the slab and to each other. A star marks what is adsorbed. Energies are electronic, with no zero-point energy unless they say so. PET-MAD ran with D3 dispersion. A covered cell keeps its whole layer, and no barrier to getting through that is counted. Against 15 barriers of small molecules on Ru, Rh, Ir and NiAl, derived from measurements (three are those of functionals that match molecular beams, one of them RPBE), the mean absolute error was 0.41 eV (46% of the mean size) in rev-vdW-DF2, 0.50 (55%) in r²SCAN+rVV10, 0.35 (39%) in optB88-vdW and 0.16 (18%) in RPBE. On average rev-vdW-DF2 put the 7 from the gas 0.56 eV (77%) too low, the 5 splittings on the surface 0.29 eV (31%) too low and the 3 recombinations 0.28 eV (22%) too high. In rev-vdW-DF2, 29 differences between them of over 0.2 eV (0.87 on average) were 58% off, and 86% had the right sign. So rev-vdW-DF2 missed our pass mark (0.2 eV and 25%, with differences under 50% off and 85% right in sign). RPBE met it. Trends between faces are barely tested. No measured case had a halogen, a precursor or a large ligand, or was on Mo or a silicide. That check is of clean faces. Among spectators only two values were checked, water's binding among O on Ru and CO's barrier to burning among O on Rh (with 0.44 of a layer, against the measured 0.5), and the mean absolute error was 0.18 eV (20% of the mean size) in rev-vdW-DF2, 0.33 (37%) in r²SCAN+rVV10, 0.18 (21%) in optB88-vdW and 0.27 (30%) in RPBE. These are too few for a pass."], "members": [{"member": "none", "rev-vdW-DF2": 0.56, "r²SCAN+rVV10": 0.69, "optB88-vdW": 0.58, "RPBE": 0.55}, {"member": "B*, 22 in the cell, or 21.3 a nm²", "note": "Its own record lists doubts.", "rev-vdW-DF2": 1.02, "r²SCAN+rVV10": 1.15, "optB88-vdW": 0.85, "RPBE": 0.75}], "agreement": {"margin": 0.05, "all methods but RPBE": {"on_each_member's_sign": {"agree": 2, "disagree": 0}, "on_each_pair's_order": {"agree": 1, "disagree": 0}}, "all methods": {"on_each_member's_sign": {"agree": 2, "disagree": 0}, "on_each_pair's_order": {"agree": 1, "disagree": 0}}, "r²SCAN+rVV10 against rev-vdW-DF2": {"on_each_member's_sign": {"agree": 2, "disagree": 0}, "on_each_pair's_order": {"agree": 1, "disagree": 0}, "mean_difference": 0.13, "mean_absolute_difference_as_percent_of_the_mean_size": 16.5, "mean_absolute_difference_in_changes_between_members_as_percent_of_their_mean_size": 0.0}, "optB88-vdW against rev-vdW-DF2": {"on_each_member's_sign": {"agree": 2, "disagree": 0}, "on_each_pair's_order": {"agree": 1, "disagree": 0}, "mean_difference": -0.075, "mean_absolute_difference_as_percent_of_the_mean_size": 12.0, "mean_absolute_difference_in_changes_between_members_as_percent_of_their_mean_size": 41.3}, "RPBE against rev-vdW-DF2": {"on_each_member's_sign": {"agree": 2, "disagree": 0}, "on_each_pair's_order": {"agree": 1, "disagree": 0}, "mean_difference": -0.14, "mean_absolute_difference_as_percent_of_the_mean_size": 17.7, "mean_absolute_difference_in_changes_between_members_as_percent_of_their_mean_size": 56.5}}}]}